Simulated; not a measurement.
{"formula": "CsReF6", "space_group": "R-3", "property": "lattice thermal conductivity", "of": {"temperature_K": 600}, "method": {"name": "the phonons' Boltzmann equation with three-phonon, four-phonon and isotope scattering but none by spins, and wave-like tunnelling between branches, on forces from r²SCAN", "program": "The DFT code, phono3py 4.13 and FourPhonon 1.3, with our own scripts for the force constants", "known_error": "Our test against measurement left out runs that failed such a check."}, "notes": ["Wavevectors q are in the reciprocal axes of the conventional cell.", "The values leave out spin–orbit coupling.", "The remaining notes are on the crystal's structure and ground state.", "The magnetic orders were compared without spin–orbit coupling, which is strong on Re, and can change which is lowest.", "r²SCAN can choose the wrong magnetic order, or give one to a crystal that really has none."], "caution": "Some of these results are doubtful; see the notes after them.", "structure": {"cell": {"a": 7.857, "c": 8.057}, "sites": [["Cs", "3a", 0, 0, 0], ["Re", "3b", 0, 0, 0.5], ["F", "18f", 0.0501, 0.2146, 0.639]], "relaxed_in": "r²SCAN", "starting_structure": "a measured one from the Crystallography Open Database"}, "values": {"conductivity_W_per_m_K": null}, "ground_state": {"method": "r²SCAN", "program": "dft", "energy_above_hull_meV_per_atom": 0, "magnetic_order": "ferromagnetic", "kind_of_order_is_decided_in_this_method": false}, "notes_on_the_results": {"notes": ["Those differ slightly, which adds to the error of any difference between the runs, and can by itself fail a check.", "The conductivity isn't settled, since the fitted force constants miss the cubic forces by 36.5%, where the limit is 25%. That is a failure of the fit, which in a magnet or a metal can come of the electrons changing their state as the atoms move.", "In displacements as large as thermal motion's at 600 K the cubic forces are 33.6% of the harmonic ones, and we trust force constants of the lattice at rest only up to 30%. Its phonons' widths are on average 60.5% of their frequencies, counting none as over 100%, where we trust this perturbation theory only up to 8%. Without four-phonon scattering, whose calculated rates are unsure once they are so high, the mean width would be 18.6%. The solution itself came to 0.56 W/(m K), as a mean over directions. That and the figures below may be far off, and count as no values. In our tests, crystals that were too anharmonic mostly came out at 0.4 to 0.9 times their measured conductivities, but CuI at 4 times. The force constants were fitted to the forces in 166 randomly displaced supercells, with Born charges found by perturbation theory with PBEsol+U, on the crystal as relaxed in that, with a U of 2.5 eV on Re.", "By direction, the solution came to 0.54 W/(m K) in the plane of a and b, and 0.61 along c.", "The forces are those of the ferromagnetic state that was calculated, at 0 K. Its spins then have less symmetry than the crystal, so the fit averages the force constants over their domains, and misses the harmonic forces by 4.1%. Heat that the spins carry is left out, and so is their scattering of phonons. That scattering would lower the lattice's part, above all where the spins are disordered. In our test at 300 K, MnF₂, MnO and MnTe, and NiO and Fe₂O₃ with a U, came out at 0.7 to 1.4 times their measured conductivities, but Cr₂O₃ at 3.4 times.", "The heat capacity is 2.21 MJ/(m³ K). In displacements as large as classical thermal motion's, the cubic forces are 34% of the harmonic ones. The strongest bonds set that figure, which says little of a loosely held atom. Over all the modes, most of which carry little heat, the phonons' widths are on average 60.5% of their frequencies, and would be 18.6% without four-phonon scattering. Four-phonon collisions make 51% of the scattering of those that carry the heat.", "Half of the heat is carried by phonons below 31 cm⁻¹, and nine tenths below 469, in a spectrum that reaches 652 and whose widest gap runs from 262 to 451. Half is carried by free paths of over 0.38 nm, in modes that hold 2.8% of the heat capacity. Half is carried by phonons that are faster than 1.5 km/s, and half by those that live longer than 0.27 ps. These medians follow whichever modes still carry the heat, so more scattering can raise them.", "By frequency, in steps of 100 cm⁻¹ from zero, the shares of the heat are 80, 2, 4, 0, 6, 2 and 6%. By branch, counted from the lowest at each wavevector, the first 6 carry 27, 21, 24, 3, 1 and 1%, and the other 18 together 22%.", "These are the 8 modes with the largest shares of the heat on this mesh of 1,701 wavevectors, each with its number of equivalent wavevectors, its frequency, speed and lifetime, and their joint share: branch 3 at q = (1/9, 0, 0), ×6, 13 cm⁻¹, 2.3 km/s, 2.3 ps, 3.5%; branch 2 at q = (1/9, 0, 0), ×6, 9 cm⁻¹, 1.6 km/s, 3.9 ps, 2.8%; branch 3 at q = (1/9, 0, 1/7), ×6, 16 cm⁻¹, 2.0 km/s, 1.3 ps, 1.3%; branch 3 at q = (0, 1/9, 1/7), ×6, 17 cm⁻¹, 2.1 km/s, 1.1 ps, 1.2%; branch 3 at q = (1/9, 1/9, 0), ×6, 22 cm⁻¹, 2.3 km/s, 0.88 ps, 1.1%; branch 2 at q = (1/9, 0, 1/7), ×6, 13 cm⁻¹, 1.6 km/s, 1.3 ps, 0.9%; branch 3 at q = (0, 0, 1/7), ×2, 14 cm⁻¹, 2.4 km/s, 1.3 ps, 0.9%; branch 2 at q = (0, 1/9, 1/7), ×6, 12 cm⁻¹, 1.6 km/s, 1.1 ps, 0.7%. The modes nearest Γ also stand for the longer waves that the mesh misses, so their shares, and those of the lowest frequencies, depend on the mesh. The four-phonon rates are sampled at random, so the lifetime and share of a mode that is scattered mostly that way can be far off.", "It would be 23% higher without four-phonon scattering, the same with one isotope of each element, and the same by relaxation times. Tunnelling between modes gives 89% of it, or 0.50 W/(m K), which is left out of the shares of the heat above. In grains of 100 nm, whose walls scatter every phonon, it is 0.56 W/(m K), or 100% as much. That includes 0.50 W/(m K) of tunnelling, which was calculated again with the walls' scattering added to the modes' widths. Of the heat in those grains, tunnelling aside, half is carried below 31 cm⁻¹ and nine tenths below 469, and the lowest three branches carry 73%. With tunnelling, the conductivity within such a grain is 0.53 W/(m K) along a, 0.53 along b and 0.61 along c. Tunnelling isn't calculated again for the mean values without four-phonon scattering and with one isotope of each element, but is held at 0.50 W/(m K).", "By the fitted force constants, the lowest optical mode at Γ is 66 cm⁻¹, moving the atoms mostly perpendicular to c, with 69% of its kinetic energy on Cs, 18% on Re and 13% on F; and the lowest mode of the waves that double the cell, at q = (0, 1/2, 1), is 21 cm⁻¹, moving the atoms mostly along c, with 42% of its kinetic energy on Re, 34% on Cs and 24% on F. Under 40 cm⁻¹ the fit can be off by tens of cm⁻¹, and can hide a weak instability. A mode can be low because its atoms are heavy, so these shares needn't show which atom is held most loosely.", "At 600 K its phonons are strongly damped. Heat then also shifts their frequencies, which is left out, and can change the value by a third or more.", "A separate calculation of its harmonic spectrum, by frozen waves, found no imaginary mode at its own wavevectors.", "The remaining notes are on the crystal's structure and ground state.", "The magnetic order is undecided, since the lowest states are too close to rank with confidence.", "A distortion to a lower symmetry strains the crystal by up to 2.9% and shifts atoms by up to 0.09 Å, which is averaged out in the structure that is given.", "Without a U, the gap in r²SCAN of a compound with moments on an open d shell can be several times too narrow."]}, "run_times": {"this_property": ["Drawing of randomly displaced supercells: 1 s on 4 vCPUs (Intel Xeon).", "r²SCAN single point, 173 runs (spin-polarised): from 25 s (24 atoms, 50 k-points) to 4.3 min (40 atoms, 60 k-points) on 16 vCPUs (AMD EPYC), summing to 3.4 h.", "r²SCAN single point (40 atoms, 36 k-points, spin-polarised): 5.2 min on 16 vCPUs (AMD EPYC).", "PBEsol+U single point, 4 runs (8 atoms, spin-polarised): from 7 s (36 k-points, light settings) to 12 s (72 k-points) on 4 vCPUs (AMD EPYC), summing to 39 s.", "PBEsol+U single point (8 atoms, 288 k-points, spin-polarised): 16 s on 16 vCPUs (AMD EPYC).", "PBEsol+U search for the lowest filling of the orbitals, 2 runs (8 atoms, spin-polarised, light settings): 7 s (16 k-points) and 42 s (3×3×3 k-mesh) on 4 vCPUs (AMD EPYC).", "PBEsol+U relaxation, 2 runs (8 atoms, spin-polarised): 14 s (288 k-points, 2 steps) and 42 s (144 k-points, 19 steps) on 16 vCPUs (AMD EPYC).", "PBEsol+U single point with band energies, 2 runs (8 atoms, 288 k-points, spin-polarised): 11 s (bands at 22 k-points) and 18 s (bands at 454 k-points) on 16 vCPUs (AMD EPYC).", "PBEsol+U DFPT permittivity and Born charges with their ground state (8 atoms, 168 k-points, further k-points of its own for the field's response, spin-polarised): 44 s on 16 vCPUs (AMD EPYC).", "phono3py and FourPhonon, phonon Boltzmann transport with three-phonon scattering and randomly sampled four-phonon processes, after a fit of force constants to given forces (8 atoms, 1,701 three-phonon q-points): 6.3 min on 16 vCPUs (AMD EPYC).", "Together these used 59 vCPU-hours."]}}